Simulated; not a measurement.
{"formula": "Sr3Au4Ga2", "space_group": "C2/m", "property": "Bader charges", "method": {"name": "r²SCAN, with Bader's analysis of the density", "program": "our DFT code", "known_error": "In our tests on over 100 crystals, our DFT code's and VASP's mean charges of an element differed by 0.01 e in the median, and by about 0.3 e at most, in perchlorates, where our DFT code's match a calculation with all the electrons."}, "notes": ["Sites are numbered by element in the order of the structure's list, and are given only where an element's atoms differ by 0.05 e or more.", "A Bader charge is not an oxidation state: in a salt it's usually smaller, and in an alloy it also counts how the atoms share the space.", "Our own script averages the atoms' charges, and gives any maximum of the density on a bond between two like atoms of a non-metal or metalloid to those atoms.", "Electrons between the atoms, as in an electride, count as an atom's unless the density has a maximum there.", "The values leave out spin–orbit coupling."], "structure": {"cell": {"a": 11.271, "b": 4.665, "c": 9.024, "beta": 110.83}, "sites": [["Sr", "2a", 0, 0, 0], ["Sr", "4i", 0.3663, 0, 0.309], ["Au", "4i", 0.1054, 0, 0.4161], ["Au", "4i", 0.2789, 0, 0.9236], ["Ga", "4i", 0.3366, 0, 0.667]], "relaxed_in": "r²SCAN", "starting_structure": "a calculated one from the Open Quantum Materials Database"}, "values": {"mean_charges_e": {"Sr": 1.42, "Au": -1.12, "Ga": 0.11}, "charges_of_unlike_sites_e": {"Sr1": 1.45, "Sr2": 1.4, "Au1": -1.17, "Au2": -1.06}, "mean_basin_volumes_Å3": {"Sr": 19.2, "Au": 31.2, "Ga": 19.7}}, "ground_state": {"method": "r²SCAN", "program": "our DFT code", "energy_above_hull_meV_per_atom": 5, "magnetic_order": "none"}, "run_times": {"this_property": ["Our DFT code, r²SCAN single point with Bader charges (9 atoms, 480 k-points): 17 s on 16 vCPUs (AMD EPYC)."]}}